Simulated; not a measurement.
{"formula": "Mo2O4(P2O7)", "space_group": "Pnma", "property": "point defect", "of": {"defect": "S on O's site", "site": ["O", "4c", 0.046, 0.25, 0.0758]}, "method": {"name": "r²SCAN supercell at one k-point, searched from several starting structures in PBEsol, relaxed in VASP, given its energies by single points in our DFT code, corrected for its size, and set against HSE06's band edges", "program": "VASP 6.6.1 for the supercells' structures, with our DFT code for their energies, our DFT code for the band edges and the permittivity, and pydefect 0.10.1 for the correction", "known_error": "This sort of defect wasn't checked systematically, but donors' levels deeper than 0.1 eV were 0.4 eV from measured ones on average, and anion vacancies' 0.6 eV; formation energies were 0.5 eV off for Schottky and Frenkel pairs, nearly all in halides, and a like calculation of neutral oxygen vacancies was 0.8 eV off. All those tests but the oxygen vacancies' had VASP's energies for the supercells, and not our DFT code's. The cells weren't relaxed again in our DFT code, which would usually change the energies only slightly."}, "notes": ["The remaining notes are on the crystal's structure and ground state.", "A real form can lie above another if it is made at high pressure or temperature. DFT can also misrank two forms, as r²SCAN puts rutile above anatase, and hcp Co above bcc.", "In a wide-gap oxide of Ti, V, Nb, Ta, Mo or W, the gap in r²SCAN is typically 0 to 15% below the measured edge of absorption, by our tests."], "caution": "Some of these results are doubtful; see the notes after them.", "values": {"host_band_gap_eV": 4.22, "stable_charges": null, "transition_levels": [{"charges": "+4/+3", "above_valence_band_eV": null, "below_conduction_band_eV": null}, {"charges": "+3/+2", "above_valence_band_eV": null, "below_conduction_band_eV": null}, {"charges": "+2/0", "above_valence_band_eV": null, "below_conduction_band_eV": null}], "formation_energy_with_fermi_level_at_valence_band_top_eV": {"+4": null, "+3": null, "+2": null, "+1": 1.2, "0": 2.85}, "formation_energy_with_fermi_level_in_mid_gap_eV": null, "growth_for_these_energies": {"favours_the_defect": "most", "chemical_potentials_from_elements_at_0_K_eV": {"S": -1.57, "O": -1.1}, "in_equilibrium_with": ["solid Mo₃O₆(P₂O₇) (structure by analogy)", "solid MoO₂(SO₄) from the Materials Project", "solid Mo₂O₂(PO₄)(P₂O₇) from the Materials Project"]}, "unpaired_electrons": {"+4": null, "+3": 1, "+2": null, "0": 0}}, "structure": {"cell": {"a": 12.681, "b": 6.315, "c": 10.621}, "sites": [["Mo", "4c", -0.0005, 0.25, 0.2231], ["Mo", "4c", 0.2498, 0.25, 0.4778], ["P", "4c", 0.0306, 0.25, 0.6883], ["P", "4c", 0.3436, 0.25, 0.9861], ["O", "4c", 0.046, 0.25, 0.0758], ["O", "4c", 0.107, 0.25, 0.5806], ["O", "4c", 0.112, 0.25, 0.3145], ["O", "4c", 0.3299, 0.25, 0.6019], ["O", "4c", 0.3363, 0.25, 0.3516], ["O", "4c", 0.4101, 0.25, 0.1006], ["O", "4c", 0.414, 0.25, 0.8633], ["O", "8d", 0.037, 0.0547, 0.7719], ["O", "8d", 0.2265, 0.5558, 0.4703]], "relaxed_in": "r²SCAN", "starting_structure": "a measured one from the Crystallography Open Database"}, "ground_state": {"method": "r²SCAN", "program": "our DFT code", "energy_above_hull_meV_per_atom": 17, "magnetic_order": "none"}, "notes_on_the_results": {"notes": ["Charges from +4 to −2 were calculated, in a supercell of 120 atoms whose images lie 12.4 Å apart. There, at one mean-value k-point, away from Γ, VASP relaxed 26 defect structures with PBEsol, and then, with r²SCAN, the best at each charge that the defect held. A relaxation stops, often at its first step in the second functional, once it is predicted to gain under 4 meV more in the first or 8 meV in the second, and that gain is counted. One that runs out of steps may have up to 50 meV left. The size correction (after Kumagai and Oba) uses a static permittivity of 5.9 to 10.5 by axis. Of three sites it is on the one that is lowest at a charge of 0, by 0.86 and 1.33 eV in PBEsol. Its other charges were started only there, and on another site its levels may differ. Of the nine sites that O has, only three were calculated.", "Aligned by the mean electrostatic potential, HSE06's valence-band top lies 0.76 eV below r²SCAN's, and its conduction-band bottom 0.35 eV above r²SCAN's, whose gap is 3.10 eV with the supercell's settings. Unless it is said below, a deep level stays put while those edges move, so its depth changes by that edge's shift.", "The formation energies and levels are from single points in our DFT code with r²SCAN, at the same k-point, on the structures that VASP relaxed: the perfect cell's and the defect's at charges of +4, +3, +2, +1 and 0. The elements' energies are our DFT code's too, as the chemical potentials are. The structures, the spins, the orbitals that decide which states count and the relaxation that follows a capture are VASP's. So are r²SCAN's own gap and band edges above.", "At a charge of 0, it has 1 Mo at 2.10 Å, where O had 1 Mo at 1.67 Å, and lies 0.4 Å off the site. At a charge of +3, with one unpaired electron and 67% of the atoms' spin on three Mo, it has 2 O at 1.46 to 1.66 Å, where O had 1 Mo at 1.67 Å (of which 1 Mo is now 2.47 Å away), and lies 1.1 Å off the site, and one O atom has moved 1.8 Å towards the defect's site. At a charge of +4, it has 2 O at 1.46 to 1.65 Å, where O had 1 Mo at 1.67 Å (of which 1 Mo is now 2.48 Å away), and lies 1.1 Å off the site, and one O atom has moved 1.8 Å towards the defect's site.", "At a charge of +2 it or the atoms near it can rearrange, but the best such structure that was found didn't come out stable: it has 1 O at 1.65 Å, where O had 1 Mo at 1.67 Å (of which 1 Mo is now 2.28 Å away), and lies 0.9 Å off the site, and 2 O atoms have moved 0.7 Å off their sites.", "The closed shell at a charge of +2 came out unstable beside a stable open one, from whose structure it wasn't started. So a lower form or spin of it may have been missed, and its energy and levels aren't settled. That charge may be the lowest in mid-gap, so the energy there isn't settled.", "These numbers aren't settled, and are only for information. Counted from the valence-band top, the runs put the level (+3/0) at 1.92 eV. In mid-gap the formation energy came out at 2.85 eV.", "O₂ is taken as no richer than at 1000 K and 1 bar, and all else is at 0 K. With the Fermi level near enough to the valence-band top its energy is below zero, so it would form until it had pushed the Fermi level back.", "The size correction reaches 2.2 eV, so the energy at a charge of +4 is less sure. No charge more positive than +4 was calculated, though it may reach one, so a level may be missing, and the formation energy too high. An electron that might trap itself beside it wasn't sought. Only the nearest neighbours are listed, so longer bonds may be left out. In such a compound of Mo, HSE06's gap may be too wide as well as too narrow, and the levels' depths err with it. The edges' error also passes into the formation energies of charged states, and of those with a shallow or localised carrier.", "At one or more charges, the potentials at the distant atoms, on which the correction for the supercell's size is aligned, disagree among themselves. So that correction is unusually uncertain there, and the values that it's likeliest to spoil aren't given.", "With two or more holes, this defect may have a lower structure than the search found, since the atoms around it can then bond or move in more ways than were tried. So the values that this is likeliest to change aren't given, and the others are for the structures that were found.", "The remaining notes are on the crystal's structure and ground state.", "The crystal lies 17 meV per atom above another structure of this formula, one built by analogy with a form of W₂P₂O₁₁, in space group Pnma too but with its atoms arranged differently."]}, "run_times": {"this_property": ["Our DFT code, r²SCAN single point (60 atoms, 12 k-points): 30 s on 4 vCPUs (AMD EPYC).", "Our DFT code, HSE06 single point with band energies (60 atoms, 12 k-points, bands at 2 k-points): 5.6 min on 32 vCPUs (AMD EPYC).", "Our DFT code, r²SCAN single point with band energies (60 atoms, 45 k-points, bands at 4 k-points): 19 s on 16 vCPUs (AMD EPYC).", "Our DFT code, r²SCAN DFPT Γ-point phonons, permittivity and Born charges with their ground state (60 atoms, 12 k-points, further k-points of its own for the field's response): 3.7 min on 16 vCPUs (AMD EPYC).", "pydefect, finite-size charge corrections, 28 runs: 2 to 3 s each on 4 vCPUs (AMD EPYC), summing to 74 s.", "Our DFT code, r²SCAN single point, 6 runs (120 atoms, 1 k-point): from 41 s to 2.0 min (spin-polarised, charged cell) on 4 vCPUs (Intel Xeon), summing to 7.4 min.", "Its runs, timed or not, include those on the perfect crystal, and any on an element, but not those behind its hull of competing phases."]}}